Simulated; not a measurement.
{"formula": "NbWB", "space_group": "Cmcm", "property": "relaxed structure and formation energy", "method": {"name": "r²SCAN", "program": "dft", "known_error": "On alloys and other crystals with few anions or none in our tests, it missed measured formation enthalpies by 0.05 eV per atom and volumes by 1.5% on average. Its competing phases and elements may have used one too. Put on one zero, their energies agreed within 0.13 meV per atom in nine of ten, but about one magnetic run in fifty ended in another state."}, "notes": ["A learned potential took the relaxation's first steps, and DFT finished it. No distortion of lower symmetry was looked for, except any that an order of spins or orbitals brings, so the crystal may be unstable against one.", "The values with spin–orbit coupling rest on a further run, with no atom moved. All the others leave it out.", "The hull is built from a list of measured and predicted phases of these elements, in the same method. Most of those were relaxed by a learned potential and then loosely by DFT, which in a few left the potential's cell as it was.", "In our tests the cohesive energies of 22 transition metals missed by 0.4 eV per atom on average, and a compound carries its elements' errors in proportion.", "The states at the Fermi level are averaged over about 0.1 eV.", "The formation energy is relative to bcc Nb, bcc W and α-rhombohedral B.", "Our list of phases has no other structure of this formula, so none was compared."], "structure": {"cell": {"a": 3.261, "b": 14.948, "c": 3.178}, "sites": [["Nb", "4c", 0, 0.086, 0.25], ["W", "4c", 0, 0.2995, 0.25], ["B", "4c", 0, 0.4656, 0.25]], "relaxed_in": "r²SCAN", "before_relaxation": {"source": "a calculated one from the Alexandria database", "space_group": "Cmcm", "cell": {"a": 3.281, "b": 15.03, "c": 3.193}, "sites": [["Nb", "4c", 0, 0.0858, 0.25], ["W", "4c", 0, 0.2995, 0.25], ["B", "4c", 0, 0.466, 0.25]]}}, "values": {"formation_energy_eV_per_atom": -0.553, "energy_above_hull_meV_per_atom": 18, "cohesive_energy_eV_per_atom": 7.42, "band_gap_eV": 0.0, "states_at_fermi_level_per_eV_per_atom": 0.3, "unenhanced_sommerfeld_coefficient_mJ_per_K2_per_mol_of_atoms": 0.7, "density_g_per_cm3": 12.33, "volume_Å3_per_atom": 12.91, "magnetic_order": "none", "formation_energy_with_spin_orbit_eV_per_atom": -0.548, "band_gap_with_spin_orbit_eV": 0.0, "states_at_fermi_level_with_spin_orbit_per_eV_per_atom": 0.27, "dimensions_of_bonding": 3, "is_polar": false, "nearest_neighbours_Å": {"B–B": 1.89, "Nb–B": 2.4, "W–B": 2.48}, "neighbours": {"Nb": "6 B (4 at 2.40 and 2 at 2.43 Å), 5 W (4 at 2.85 and 1 at 3.19 Å) and 6 Nb (2 at 3.02, 2 at 3.18 and 2 at 3.26 Å)", "W": "1 B at 2.48 Å, 8 W (4 at 2.72, 2 at 3.18 and 2 at 3.26 Å) and 5 Nb (4 at 2.85 and 1 at 3.19 Å)", "B": "2 B at 1.89 Å (114° apart), 6 Nb (4 at 2.40 and 2 at 2.43 Å) and 1 W at 2.48 Å"}, "lowest_mixture_of_other_formulas": [{"formula": "Nb2WB2", "space_group": "P4/mbm", "share_of_atoms": 0.833, "formation_energy_eV_per_atom": -0.686, "structure_is_by_analogy": true}, {"formula": "W", "share_of_atoms": 0.167}], "energy_above_that_mixture_meV_per_atom": 18}, "notes_on_the_results": {"notes": ["The relaxed crystal is itself among the listed phases, one from Alexandria.", "No lower state came from starting with parallel spins.", "Its electrons could fill whole bands, but these overlap the next by at least 1.18 eV."]}, "run_times": {"relaxation_and_ground_state": ["The learned potential PET-MAD, first guess at the structure, which DFT may not use (6 atoms): 12 s on 4 vCPUs (AMD EPYC).", "r²SCAN single point, 5 runs (6 atoms): from 7 s (432 k-points, spin-polarised, light settings) to 8 s (1,200 k-points) on 4 vCPUs (AMD EPYC), summing to 37 s.", "r²SCAN relaxation (6 atoms, 512 k-points, 7 steps): 10 s on 4 vCPUs (AMD EPYC).", "r²SCAN relaxation (6 atoms, 1,200 k-points, 4 steps): 9 s on 16 vCPUs (AMD EPYC).", "r²SCAN single point with band energies (6 atoms, 540 k-points, bands at 456 k-points): 8 s on 16 vCPUs (AMD EPYC).", "r²SCAN single point with density of states (6 atoms, 240 k-points, 1,920-point k-mesh for the density of states): 9 s on 4 vCPUs (AMD EPYC).", "r²SCAN+SOC single point with density of states (6 atoms, 240 k-points, 1,920-point k-mesh for the density of states): 13 s on 16 vCPUs (AMD EPYC).", "Together these used 13 vCPU-minutes."]}}